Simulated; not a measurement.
{"formula": "Sr2CrF6", "space_group": "P4_2/mnm", "property": "band gap", "method": {"name": "HSE06, without phonons or spin–orbit coupling", "program": "dft", "known_error": "In our tests on 44 magnetic insulators of 3d metals, HSE06 missed the measured gap, mostly an edge of absorption, by 0.7 eV on average, and was usually too wide."}, "notes": ["Excitations within a partly filled d shell can absorb light far below this gap.", "The remaining notes are on the crystal's structure and ground state.", "r²SCAN+U can choose the wrong magnetic order, or give one to a crystal that really has none."], "caution": "The crystal's structure or ground state is in some doubt; see the notes after the results.", "structure": {"cell": {"a": 5.215, "c": 11.159}, "sites": [["Sr", "4e", 0, 0, 0.3356], ["Cr", "2a", 0, 0, 0], ["F", "4f", 0.2723, 0.2723, 0], ["F", "8j", 0.3194, 0.3194, 0.344]], "relaxed_in": "r²SCAN+U (U = 1 eV on Cr)", "starting_structure": "a calculated one from the Alexandria database"}, "values": {"band_gap_eV": 3.27, "gap_type": "direct", "valence_top_at": "Γ", "conduction_bottom_at": "Γ", "least_direct_gap_eV": 3.27, "sizes_of_the_largest_moments_within_atomic_spheres_μB": {"Cr": 3.19}}, "ground_state": {"method": "r²SCAN+U", "program": "dft", "energy_above_hull_meV_per_atom": 141, "band_gap_eV": 1.73, "magnetic_order": "ferromagnetic", "kind_of_order_is_decided_in_this_method": false}, "notes_on_the_results": {"notes": ["Both edges belong to the majority spin.", "The valence bands are as high at Z, to within 0.01 eV.", "The remaining notes are on the crystal's structure and ground state.", "The magnetic order is undecided, since the lowest states are too close to rank with confidence.", "The gap depends on the order: in r²SCAN+U and on the same k-points, another state, with opposed spins and no net moment, has a gap that is 0.08 eV wider."]}, "run_times": {"this_property": ["HSE06 single point (18 atoms, 32 k-points, spin-polarised): 28 s on 16 vCPUs (AMD EPYC)."]}}